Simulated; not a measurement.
{"formula": "Lu4(Te4O10)(SO4)4", "space_group": "P-1", "property": "orbital make-up of the electronic states", "method": {"name": "r²SCAN, with Löwdin's projections of the states", "program": "our DFT code", "known_error": "In our tests on 61 crystals, our DFT code and VASP agreed within 0.05 eV on a centre and 1 point on a share nine times in ten, but another choice of orbitals often changes a share by 10 to 60% of itself, and typically moves a centre by 0.1 eV, or by 0.3 for an early metal's d and 0.7 for a metal's p."}, "notes": ["Our DFT code projects the states on free atoms' orbitals, made orthogonal by Löwdin's method, and our own script averages over energy, so counts and shares are approximate.", "A shell's centre is the mean energy of the middle 80% of its filled states, over all its element's atoms, and its marks are the means around their 10% and 90% points. Its count includes its share of the bonds, so a formally empty shell has one too.", "What a shell has below the lowest energy that is counted, as in the 2s bands of N, O and F, is left out, so its count can be short.", "Energies are from the valence-band top, and states are counted down to −12 eV, or −17 for Te 5s. A shell may have gaps between its marks, so its centre is a mean and needn't be a level. Weight in a distant band can pull a mark far out, and the centre too.", "The shares of the highest filled and the lowest empty state are means over any states that are degenerate with them. Those within 0.3 eV can differ, since a flatter band nearby can outweigh that state.", "The rest of the states lies in shells that aren't named, such as most elements' outer s, or in no orbital, as between the atoms. Most metals' empty p shells aren't projected on, so their neighbours' counts and shares take in part of that weight.", "The d shell of Lu is wide enough to take in part of the neighbours' states, so its weight in the filled states can be too high.", "r²SCAN puts Lu's filled 4f levels too high, so their centre is too shallow, and their share of the highest filled states can be too high.", "These states are calculated without spin–orbit coupling, which would split Lu 4f and Te 5p.", "The remaining notes are on the crystal's structure and ground state.", "The gap in r²SCAN is typically 20 to 30% too narrow, by our tests."], "values": {"filled_shells": {"Lu 5d": {"electrons_per_atom": 1.2, "centre_eV": -3.65, "lower_mark_eV": -7.9, "upper_mark_eV": -0.9}, "Lu 4f": {"electrons_per_atom": 14.0, "centre_eV": -1.75, "lower_mark_eV": -2.1, "upper_mark_eV": -1.4}, "Te 5s": {"electrons_per_atom": 1.4, "centre_eV": -7.66, "lower_mark_eV": -10.3, "upper_mark_eV": -0.7}, "Te 5p": {"electrons_per_atom": 1.9, "centre_eV": -3.7, "lower_mark_eV": -5.7, "upper_mark_eV": -0.8}, "S 3p": {"electrons_per_atom": 1.2, "centre_eV": -6.42, "lower_mark_eV": -6.9, "upper_mark_eV": -3.9}, "O 2p": {"electrons_per_atom": 4.9, "centre_eV": -2.65, "lower_mark_eV": -6.8, "upper_mark_eV": -0.4}}, "shares_within_0.3_eV_of_the_valence_band_top_percent": {"O 2p": 84, "Te 5p": 5, "Te 5s": 5, "Lu 4f": 3, "Lu 5d": 1, "the rest": 2}, "shares_within_0.3_eV_of_the_conduction_band_bottom_percent": {"Te 5p": 64, "O 2p": 16, "Lu 5d": 3, "the rest": 17}, "shares_of_the_highest_filled_state_percent": {"O 2p": 78, "Te 5s": 9, "Te 5p": 8, "Lu 4f": 1, "Lu 5d": 1, "the rest": 2}, "shares_of_the_lowest_empty_state_percent": {"Te 5p": 63, "O 2p": 14, "Lu 5d": 4, "the rest": 18}}, "structure": {"cell": {"a": 5.336, "b": 8.216, "c": 13.218, "alpha": 88.82, "beta": 87.53, "gamma": 72.7}, "sites": [["Lu", "2i", 0.0946, 0.2312, 0.3798], ["Lu", "2i", 0.2349, 0.2247, 0.8739], ["Te", "2i", 0.4473, 0.5739, 0.365], ["Te", "2i", 0.458, 0.4451, 0.1169], ["S", "2i", 0.1126, 0.0845, 0.1265], ["S", "2i", 0.2693, 0.0764, 0.6211], ["O", "2i", 0.0479, 0.1901, 0.2191], ["O", "2i", 0.1078, 0.9813, 0.8938], ["O", "2i", 0.1278, 0.5889, 0.133], ["O", "2i", 0.1479, 0.1633, 0.7151], ["O", "2i", 0.1543, 0.1973, 0.0433], ["O", "2i", 0.1545, 0.9414, 0.596], ["O", "2i", 0.2165, 0.207, 0.5389], ["O", "2i", 0.254, 0.5647, 0.5754], ["O", "2i", 0.3091, 0.4013, 0.332], ["O", "2i", 0.3547, 0.9434, 0.1401], ["O", "2i", 0.3904, 0.4055, 0.9617], ["O", "2i", 0.409, 0.4182, 0.7718], ["O", "2i", 0.4451, 0.994, 0.3682]], "relaxed_in": "r²SCAN", "starting_structure": "a measured one from the Crystallography Open Database"}, "ground_state": {"method": "r²SCAN", "program": "our DFT code", "energy_above_hull_meV_per_atom": 0, "magnetic_order": "none"}, "run_times": {"this_property": ["Our DFT code, r²SCAN single point with density of states (38 atoms, 60 k-points, 385-point k-mesh for the density of states): 3.0 min on 16 vCPUs (AMD EPYC)."]}}